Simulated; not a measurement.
{"formula": "InGa2Te4", "space_group": "P-42m", "property": "orbital make-up of the electronic states", "method": {"name": "r²SCAN+rVV10, with Löwdin's projections of the states", "program": "our DFT code", "known_error": "In our tests on 61 crystals, our DFT code and VASP agreed within 0.05 eV on a centre and 1 point on a share nine times in ten, but another choice of orbitals often changes a share by 10 to 60% of itself, and typically moves a centre by 0.1 eV, or by 0.3 for an early metal's d and 0.7 for a metal's p."}, "notes": ["Our DFT code projects the states on free atoms' orbitals, made orthogonal by Löwdin's method, and our own script averages over energy, so counts and shares are approximate.", "A shell's centre is the mean energy of the middle 80% of its filled states, over all its element's atoms, and its marks are the means around their 10% and 90% points. Its count includes its share of the bonds, so a formally empty shell has one too.", "Energies are from the Fermi level, and states are counted down to −17 eV. A shell may have gaps between its marks, so its centre is a mean and needn't be a level. Weight in a distant band can pull a mark far out, and the centre too.", "Densities of states are of both spins, and are converged to about 5%, except beside narrow peaks and in dips. Those at the Fermi level are averaged over about 0.1 eV, so beside a steep edge they take in its tail.", "The rest of the states lies in shells that aren't named, such as most elements' outer s, or in no orbital, as between the atoms.", "These states are calculated without spin–orbit coupling, which would split In 5p and Te 5p."], "values": {"filled_shells": {"In 5s": {"electrons_per_atom": 1.2, "centre_eV": -7.13, "lower_mark_eV": -12.1, "upper_mark_eV": -4.3}, "In 5p": {"electrons_per_atom": 1.7, "centre_eV": null, "lower_mark_eV": null, "upper_mark_eV": -2.6}, "Ga 4s": {"electrons_per_atom": 1.3, "centre_eV": -7.34, "lower_mark_eV": -12.5, "upper_mark_eV": -1.8}, "Ga 4p": {"electrons_per_atom": 1.8, "centre_eV": null, "lower_mark_eV": null, "upper_mark_eV": -2.5}, "Te 5s": {"electrons_per_atom": 1.7, "centre_eV": -12.29, "lower_mark_eV": -13.2, "upper_mark_eV": -7.8}, "Te 5p": {"electrons_per_atom": 4.2, "centre_eV": -3.84, "lower_mark_eV": -6.9, "upper_mark_eV": -2.2}}, "states_at_the_fermi_level_per_eV_per_atom": 0.37, "mean_states_per_eV_per_atom_in_ranges_from_the_fermi_level": {"−1.5 to 0 eV": 0.095, "−0.3 to 0 eV": 0.31, "0 to 0.3 eV": 0.43, "0 to 1.5 eV": 0.53}, "shares_at_the_fermi_level_percent": {"Te 5p": 41, "Ga 4s": 27, "Ga 4p": 13, "Te 5s": 6, "In 5s": 5, "In 5p": 3, "the rest": 5}, "states_at_the_fermi_level_per_eV_per_atom_of_its_element": {"In 5s": 0.12, "In 5p": 0.083, "Ga 4s": 0.36, "Ga 4p": 0.17, "Te 5s": 0.038, "Te 5p": 0.27}}, "structure": {"cell": {"a": 6.316, "c": 5.765}, "sites": [["In", "1a", 0, 0, 0], ["Ga", "2f", 0.5, 0, 0.5], ["Te", "4n", 0.2747, 0.2747, 0.2402]], "relaxed_in": "r²SCAN+rVV10", "starting_structure": "a calculated one from the Alexandria database"}, "ground_state": {"method": "r²SCAN+rVV10", "program": "our DFT code", "energy_above_hull_meV_per_atom": 104, "magnetic_order": "none"}, "notes_on_the_results": {"notes": ["Part of In 5p lies far down, among the s bands, which pull its lower mark down to −12.6 eV, and can pull its centre too, which comes out at −5.59 eV, so neither is given as a value.", "Part of Ga 4p lies far down, among the s bands, which pull its lower mark down to −12.5 eV, and can pull its centre too, which comes out at −5.66 eV, so neither is given as a value.", "Within 1.5 eV of the Fermi level the density of states, per eV and atom and averaged over about 0.1 eV, is highest (0.81) at +0.75 eV. It stays above half of that from +0.03 to +1.23 eV. Unaveraged, it is under 0.002, as in a gap or a very light band, from about −1.60 to −1.00 eV."]}, "run_times": {"this_property": ["Our DFT code, r²SCAN+rVV10 single point with density of states (7 atoms, 6×6×6 k-mesh, 1,452-point k-mesh for the density of states): 21 s on 16 vCPUs (AMD EPYC)."]}}